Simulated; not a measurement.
{"formula": "NaSr3Be3(BO3)3F4", "space_group": "R3m", "property": "piezoelectric response", "method": {"name": "r²SCAN, from the Berry phases and stresses of strained cells, the Born charges and the vibrations at Γ, at 0 K", "program": "dft", "known_error": "In our tests of r²SCAN on three crystals like wurtzite, d₃₃ was 2 to 20% from the measured one, and a soft crystal's coefficients, or those whose electrons' and atoms' parts largely cancel, can be much further off."}, "notes": ["The coefficients are the independent ones of one domain, in Voigt's notation, with x along a and y in the plane of a and b. e is for a held strain, and d for a free crystal. Both change sign in the inverted crystal.", "The remaining notes are on the crystal's structure and ground state.", "The gap in r²SCAN is typically 20 to 30% too narrow, by our tests."], "caution": "Some of these results are doubtful; see the notes after them.", "structure": {"cell": {"a": 10.506, "c": 8.373}, "sites": [["Na", "3a", 0, 0, 0.0003], ["Sr", "9b", 0.1308, 0.8692, 0.6671], ["Be", "9b", 0.242, 0.758, 0.9687], ["B", "9b", 0.1556, 0.8444, 0.1921], ["O", "9b", 0.2297, 0.7703, 0.1554], ["O", "18c", 0.0059, 0.2413, 0.2095], ["F", "3a", 0, 0, 0.2788], ["F", "9b", 0.2397, 0.7603, 0.4977]], "relaxed_in": "r²SCAN", "starting_structure": "a measured one from the Crystallography Open Database"}, "values": {"largest_longitudinal_e_C_per_m2": 0.77, "largest_longitudinal_d_pC_per_N": 11.5, "largest_shear_d_pC_per_N": 22.8, "size_of_hydrostatic_d_pC_per_N": 0.7, "largest_longitudinal_g_mV_m_per_N": 119, "largest_thickness_coupling_k2_percent": 5.1, "largest_shear_thickness_coupling_k2_percent": 12.4, "largest_clamped_film_e31f_C_per_m2": 1.05, "largest_harvesting_figure_GPa": 13.3, "e_C_per_m2": {"e15": -0.22, "e22": 0.74, "e31": 0.1, "e33": 0.0}, "d_pC_per_N": {"d15": 3.0, "d22": 11.3, "d31": 0.6, "d33": -0.5}, "elastic_constants_GPa": {"C11": 134, "C12": 64.7, "C13": 53.7, "C33": 132, "C44": 30.8, "C14": 13.7}}, "ground_state": {"method": "r²SCAN", "program": "dft", "energy_above_hull_meV_per_atom": 44, "magnetic_order": "none"}, "notes_on_the_results": {"notes": ["The longitudinal e is largest in size along (x, y, z) = (0.00, −0.99, 0.14), at −0.77 C/m². Of that, +0.29 comes from the electrons with the atoms held, and −1.06 from the atoms' shifts, to which the vibration at 81 cm⁻¹ (31% Na, 26% O, 20% F and 15% Sr, by kinetic energy) gives −0.53.", "A plate's most nearly longitudinal thickness vibration has a coupling k² of up to 5.1%, with the plate's normal along (x, y, z) = (0.00, −1.00, 0.04). Along it, the static permittivity with the cell held is 9.1, and the stiffness against stretching is 136 GPa. A shear thickness vibration's k² is up to 12.4%, with the normal along a. Its motion is along (x, y, z) = (0.00, 0.81, 0.59), with an e of 0.73 C/m² in size and a stiffness at zero field of 46.4 GPa. The static permittivity along that normal is 9.1.", "In a film that its substrate holds in the plane, the transverse coefficient e₃₁,f, which is the charge on its faces for a stretch in the plane, is up to 1.05 C/m² in size, with the film's normal along (x, y, z) = (0.00, −0.97, 0.23). With that normal, e₃₁,f is +1.05 C/m² for a stretch along (x, y, z) = (1.00, 0.00, 0.00), against +0.32 for one across that. Of the +1.05, −0.40 comes from the electrons with the atoms held, and +1.45 from the atoms' shifts, to which the vibration at 140 cm⁻¹ (40% Sr and 33% O, by kinetic energy) gives +0.82. The harvesting figure e₃₁,f²/ε is up to 13.3 GPa, with the normal along (x, y, z) = (0.00, −0.96, 0.27), where the film's relative permittivity is 9.4.", "In size, the largest longitudinal d is 11.5 pC/N, along (x, y, z) = (0.00, 0.99, 0.10). The largest voltage coefficient g of a plate with electrodes on its faces, which is d over the free crystal's permittivity, both along its normal, is 119 mV m/N, along (x, y, z) = (0.00, 0.99, 0.14). The largest shear coefficient of any cut is 22.8 pC/N in size, with the field along a, and the shear in a plane that contains the field. The hydrostatic coefficient, which is the polarisation that an equal pressure on all sides gives, is 0.7 pC/N in size. For a field along the polar axis, in whichever sense gives the larger result, the least of the three principal strain coefficients is −0.5 pC/N. That is no further from zero than its error of 0.8 pC/N, so its sign isn't settled.", "The lowest vibration at Γ, at 22 cm⁻¹, is too near zero to tell whether the crystal would distort."]}, "run_times": {"this_property": ["r²SCAN DFPT Γ-point phonons, permittivity and Born charges with their ground state (23 atoms, 54 k-points, further k-points of its own for the field's response): 47 s on 16 vCPUs (AMD EPYC).", "r²SCAN single point with Berry-phase polarisation, 5 runs (23 atoms, 4×4×4 k-mesh): 15 to 26 s each on 4 vCPUs (AMD EPYC), summing to 1.8 min.", "Together these used 20 vCPU-minutes."]}}